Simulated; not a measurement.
{"formula": "C22H32CuF2N4O6", "space_group": "P-1", "property": "Bader charges", "method": {"name": "r²SCAN+rVV10, with Bader's analysis of the density", "program": "our DFT code", "known_error": "In our tests on over 100 crystals, our DFT code's and VASP's mean charges of an element differed by 0.01 e in the median, and by about 0.3 e at most, in perchlorates, where our DFT code's match a calculation with all the electrons."}, "notes": ["Sites are numbered by element in the order of the structure's list, and are given only where an element's atoms differ by 0.05 e or more.", "A Bader charge is not an oxidation state: in a salt it's usually smaller, and in an alloy it also counts how the atoms share the space.", "Our own script averages the atoms' charges, and gives any maximum of the density on a bond between two like atoms of a non-metal or metalloid to those atoms.", "The remaining notes are on the crystal's structure and ground state.", "r²SCAN binds monovalent Cu in oxides too weakly against divalent Cu and the metal, by about 0.1 eV for each Cu atom in our test against measurement. So it makes Cu₂O unstable against CuO and Cu, though the real one is stable.", "Without a U, the gap in r²SCAN+rVV10 of a compound with moments on an open d shell can be several times too narrow.", "r²SCAN+rVV10 can choose the wrong magnetic order, or give one to a crystal that really has none."], "caution": "The crystal's structure or ground state is in some doubt; see the notes after the results.", "values": {"mean_charges_e": {"N": -1.13, "H": 0.17, "Cu": 1.07, "C": 0.32, "O": -1.26, "F": -0.69}, "charges_of_unlike_sites_e": {"H1": 0.13, "H2": 0.05, "H3": 0.05, "H4": 0.64, "H5": 0.04, "H6": 0.03, "H7": 0.08, "H8": 0.05, "H9": 0.45, "H10": 0.44, "H11": 0.46, "H12": 0.07, "H13": 0.01, "H14": 0.04, "H15": 0.03, "H16": 0.07, "C1": 0.32, "C2": 0.32, "C3": 0.0, "C4": 0.45, "C5": 0.52, "C6": -0.04, "C7": 0.31, "C8": 0.0, "C9": 1.73, "C10": -0.03, "C11": -0.02, "O1": -1.21, "O2": -1.28, "O3": -1.29}, "mean_basin_volumes_Å3": {"N": 11.1, "H": 5.2, "Cu": 10.1, "C": 9.0, "O": 15.9, "F": 16.6}}, "structure": {"cell": {"a": 7.002, "b": 7.154, "c": 11.942, "alpha": 103.54, "beta": 100.63, "gamma": 100.42}, "sites": [["N", "2i", 0.2073, 0.1756, 0.1474], ["N", "2i", 0.1997, 0.8725, 0.9298], ["H", "2i", -0.0264, 0.7795, 0.3738], ["H", "2i", 0.0538, 0.1394, 0.2772], ["H", "2i", 0.0583, 0.5709, 0.8608], ["H", "2i", 0.1788, 0.2577, 0.871], ["H", "2i", 0.1705, 0.531, 0.0816], ["H", "2i", 0.1888, 0.3862, 0.3026], ["H", "2i", 0.1667, 0.8357, 0.2263], ["H", "2i", 0.1866, 0.6665, 0.7658], ["H", "2i", 0.289, 0.0845, 0.1774], ["H", "2i", 0.2845, 0.833, 0.9956], ["H", "2i", 0.2974, 0.9681, 0.9027], ["H", "2i", 0.3143, 0.2543, 0.5605], ["H", "2i", 0.3639, 0.5205, 0.0075], ["H", "2i", 0.4465, 0.4319, 0.1973], ["H", "2i", 0.4443, 0.2419, 0.0716], ["H", "2i", 0.4927, 0.6916, 0.5904], ["Cu", "1a", 0, 0, 0], ["C", "2i", 0.0957, 0.2545, 0.2342], ["C", "2i", 0.0932, 0.6999, 0.8282], ["C", "2i", 0.1302, 0.7761, 0.3892], ["C", "2i", 0.2265, 0.7356, 0.4895], ["C", "2i", 0.2483, 0.4298, 0.0355], ["C", "2i", 0.2399, 0.8092, 0.3072], ["C", "2i", 0.3498, 0.3235, 0.1169], ["C", "2i", 0.4247, 0.724, 0.5102], ["C", "2i", 0.4449, 0.1647, 0.7663], ["C", "2i", 0.4401, 0.7999, 0.3244], ["C", "2i", 0.4693, 0.2451, 0.5739], ["O", "2i", 0.1076, 0.2945, 0.9355], ["O", "2i", 0.2837, 0.2206, 0.7617], ["O", "2i", 0.4827, 0.9167, 0.1578], ["F", "2i", 0.1224, 0.7049, 0.5707]], "relaxed_in": "r²SCAN+rVV10", "starting_structure": "a measured one from the Crystallography Open Database"}, "ground_state": {"method": "r²SCAN+rVV10", "program": "our DFT code", "energy_above_hull_meV_per_atom": 185, "magnetic_order": "ferromagnetic", "kind_of_order_is_decided_in_this_method": false}, "notes_on_the_results": {"notes": ["The remaining notes are on the crystal's structure and ground state.", "Its volume ends 6% smaller than in the measured structure from which it began. The calculation leaves out thermal and zero-point expansion.", "The magnetic order is undecided, since the lowest states are too close to rank with confidence. The spins lie 7.0 Å or more apart and hardly couple, so they would be paramagnetic at all but the lowest temperatures."]}, "run_times": {"this_property": ["Our DFT code, r²SCAN+rVV10 single point with Bader charges (67 atoms, 80 k-points, spin-polarised): 80 s on 16 vCPUs (AMD EPYC)."]}}